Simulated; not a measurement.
{"subject": "GaN with Hf on 2.78% of the Ga sites (1.2×10²¹ cm⁻³)", "series": ["Dopants on 2.78% of the Ga sites of GaN (1.2×10²¹ cm⁻³)", "Hf on Ga in GaN"], "host": {"name": "GaN", "space_group": "P6_3mc", "conventional_vectors_ang": {"a": [1.592, 2.757, 0.0], "b": [1.592, -2.757, 0.0], "c": [0.0, 0.0, -5.184]}, "about": "Its lattice was relaxed beforehand in our DFT code, with r²SCAN.", "conduction_edge_at": "Γ", "valence_edge_at": "Γ"}, "cell": {"about": "One neutral dopant in a periodic cell with the undoped lattice, so the dopants form an ordered array, all of them substitutional, with no pairs, clusters or compensating defects. It doesn't show whether so much can be dissolved, or how much of it would be active in a real sample. In particular, one neutral dopant can't form a negative DX centre by taking another's electron.", "formula": "Ga35N36Hf", "nearest_dopants_apart_ang": 9.6, "vectors_ang": [[4.776, -8.272, 0.0], [-4.776, -8.272, 0.0], [0.0, 0.0, -10.369]]}, "structure": {"method": "r²SCAN in VASP 6.6.1 (our patched build), on a k-mesh of 3×3×3, through Γ, with our own optimiser. PBEsol first relaxed 6 starts with no symmetry in a cell of 72 atoms: the dopant on its site, with its neighbours moved out or in, with a bond broken in either of two ways, and shaken. r²SCAN then relaxed the lowest few there, each with the symmetry that it nearly had, and the best once more with no symmetry and a bond stretched. A form with less symmetry is taken only if it's lower by about 0.03 eV. In r²SCAN, a dopant whose valence differs from the replaced atom's began with a moment, and unless one is given lost it, or was lower without it. A hybrid's own relaxation, which wasn't run, might trap a carrier that this leaves free.", "site": "Ga site, beside 4 N", "point_group": "3m", "keeps_the_site's_symmetry": true, "dopant's_move_ang": 0.04, "bonds_ang": ["N 2.024", "N 2.024", "N 2.024", "N 2.034"], "the_replaced_atom's_bonds_ang": ["N 1.946", "N 1.946", "N 1.946", "N 1.954"], "atoms_near_the_dopant_ang": ["Hf 0.000 0.000 0.000", "N 0.000 1.922 -0.633", "N -1.665 -0.961 -0.633", "N 1.665 -0.961 -0.633", "N 0.000 0.000 2.035", "N 0.000 0.000 -3.152", "Ga 0.000 1.875 -2.603", "Ga -1.624 -0.937 -2.603", "Ga 1.624 -0.937 -2.603", "Ga -1.608 -2.797 0.044", "Ga 1.609 -2.797 0.044", "Ga 3.226 0.005 0.044", "Ga -3.226 0.005 0.044", "Ga 1.618 2.791 0.044", "Ga -1.618 2.791 0.044", "Ga 0.000 1.867 2.666", "Ga -1.617 -0.934 2.666", "Ga 1.617 -0.934 2.666", "N 0.000 -3.673 -0.605", "N 3.181 1.837 -0.605", "N -3.181 1.837 -0.605", "N -1.592 -2.756 1.991", "N 1.591 2.757 1.991", "N 1.592 -2.756 1.991", "N 3.183 0.000 1.991", "N -1.591 2.757 1.991", "N -3.183 0.000 1.991"]}, "lattice_strain": {"method": "r²SCAN in VASP 6.6.1 (our patched build): the doped cell's stress, less the undoped cell's and corrected for the plane waves' cutoff and the forces left on its atoms, over the host's stiffness. This is the strain that would free the cell, to first order, averaged over the dopant's orientations. It includes the free carriers' own effect. The bands below are at the undoped lattice, and the gap's further change is the undoped host's under this strain, in r²SCAN.", "known_error": "Against measured lattices, for 17 dopants in Si, Ge, diamond, GaAs, GaSb and two oxides, the median error in the strain over the dopants' density was 0.25 Å³, or 9%, with every sign right, which passed our check. In those oxides, Nb's in SrTiO₃ was 1% too large, and Sn's in In₂O₃ 37% too small. It has no layered host.", "mean_linear_strain_percent": 0.478, "by_axis_percent": {"across c": 0.497, "along c": 0.441}, "linear_strain_over_the_dopants'_density_ang3": 3.92, "gap's_further_change_eV": -0.097}, "bands": {"method": "Each method is a self-consistent run in VASP 6.6.1 (our patched build) on the structure above, with a Gaussian smearing of 0.08 eV and no spin–orbit coupling. Our own script unfolds its orbitals by projecting them on the host's Bloch states. A doped cell's band edge is where most of the weight of the host's edge state has gone, so the dopant's own states may lie in the gap beyond it. Where the dopant splits degenerate states, an edge or valley is the mean of those that fold onto one k-point of the cell. Changes are from the same cell with no dopant, and an edge's own shift is against the mean potential at the cores of the host's atoms beyond the dopant's neighbours. A share on an atom is that of the weight within all the atoms' spheres. Carriers count as free where over half of their orbital (or 35%, if that gives a whole number of them) lies on the host's few states nearest the edge, or nearly all on its nearest dozen, and the edge itself holds some. Two filled orbitals that share one such state evenly count as one. The plane waves reach 430 eV, with the PAW files Ga_d_GW, Hf_pv and N_GW. The undoped host's Fermi surface for that many carriers comes from fine k-meshes of its primitive cell, in the same method, at 0 K, and gives the rigid bands' values. The unfolded band's shift and slope at one pair of k-points then give the values with the dopant, and those with the same carriers in a uniform background in its place. Those points lie away from the array's Bragg planes, on HSE06's surface for the nearest of 0.5, 1, 2 or 3 carriers in the cell. An ordered array also slows an orbital just by mixing in the host's states that it folds nearby, as a random alloy wouldn't. So the slope is divided by that which the same mixture of up to 14 of the nearest would have in the rigid bands. The Fermi level and the edges keep the array's repulsion between those states, except among nearly level ones, whose mean is taken. The optical mass is ne²/ε₀ωp², with ωp unscreened, so a measured plasma edge lies lower by about √ε∞. It has no enhancement by phonons. None of these functionals has the carriers' dynamical screening, which narrows a real doped crystal's gap, and only the hybrid has part of their exchange. The absorption edge is the lowest vertical transition that the carriers don't block, whether or not it's allowed, with no excitons or band tails. The band that holds no carriers is taken to shift as its edge does. The array folds host states near the conduction edge onto each other, and the dopant's self-consistent potential mixes them. The scattering potential is the root-mean-square matrix element between those that first become nearly level, about 1.21 eV from the edge and 0.61 Å⁻¹ apart, times the cell's volume. Where a second band is nearly level at the same wavevector, the mean includes the element with it too, which may be zero by symmetry. In the Born approximation the rate of scattering between them goes as its square. It isn't a mobility, and says nothing of scattering between other states. It's left out where the dopant mixes them strongly with further levels. Levels are from the doped cell's valence edge, and their ranges are over the k-points that were run. The dopant's own are the states with over a quarter of their weight on it, within the energies that were looked at.", "known_error": "The masses missed our check against measured plasma energies: for 10 pairs of host and dopant, HSE06's median error was 32%, and the meta-GGAs' 19 to 34%. In HSE06, Mo in In₂O₃ got no mass, and counts as a miss. P in Ge was within 1%, Sn in In₂O₃ about 10% too light, C in GaAs 45% too heavy, and Nb in SrTiO₃ 65% too light. Two labs' masses for Al in ZnO themselves differ by a factor of 1.8. The rise of the absorption edge, or of the Fermi level over the valence edge, missed our check: for 10 donors in oxides and GaN, HSE06's was always above the measured one, by a median of 0.24 eV, or 82%, and the meta-GGAs' by 0.23 to 0.29 eV. It had the right order in 39 of the 41 pairs of one lab's samples that differ by over 0.05 eV. The gap's narrowing by carriers missed our check: for Si in β-Ga₂O₃ and Zn in GaAs, HSE06 gave only about 12% of that inferred from measurements, and the meta-GGAs about 5%. In our tests on F in ZnO and Al in Si, a cutoff of 620 eV with finer grids moved the meta-GGAs' change of gap, Fermi level and mass by at most 1%. For Al in 54 atoms of Si, a finer k-mesh moved HSE06's by 3%, 1% and under 1%. The array's shape matters. For 147 dopants in two shapes of cell, scaled to one concentration, r²SCAN's change of gap differed by a median of 0.012 eV (28% of it), and for one in ten by over 0.04 eV, or more than its own size. Between two shapes of cell, for 120 donors and acceptors in r²SCAN, the dopant's effect on the Fermi level differed by a median of 0.006 eV (2% of its depth), and for one in ten by over 0.04 eV (9%). Its effect on the mass differed by under 4% of the mass for nine in ten.", "HSE06, a screened hybrid": {"k_mesh": "2×2×2, shifted off Γ", "spin": "It was run without spin.", "outcome": "Each dopant gives 1 free electron to the host's conduction band, or 1.2×10²¹ cm⁻³.", "undoped_gap_eV": 3.199, "gap_change_eV": -0.054, "conduction_edge": {"shift_eV": -0.132, "weight_kept_percent": 99, "on_the_dopant_percent": 0.7}, "valence_edge": {"shift_eV": -0.078, "weight_kept_percent": 92, "on_the_dopant_percent": 0.4}, "free_electrons": {"with_the_dopant": {"fermi_level_above_the_conduction_edge_eV": 1.337, "fermi_level_above_the_valence_edge_eV": 4.481, "absorption_edge's_rise_eV": 1.478, "optical_mass_in_electron_masses": 0.442, "unscreened_plasma_energy_eV": 1.95}, "undoped_in_a_uniform_background": {"gap_change_eV": -0.132, "fermi_level_above_the_conduction_edge_eV": 1.37, "absorption_edge's_rise_eV": 1.433, "optical_mass_in_electron_masses": 0.436, "unscreened_plasma_energy_eV": 1.97}, "undoped_with_rigid_bands": {"fermi_level_above_the_conduction_edge_eV": 1.329, "absorption_edge's_rise_eV": 1.524, "optical_mass_in_electron_masses": 0.446, "optical_mass_by_axis": {"across c": 0.464, "along c": 0.412}, "unscreened_plasma_energy_eV": 1.94, "states_at_the_fermi_level_per_eV_cm3": 2e+21}}, "band_at_the_fermi_surface": {"slope_over_the_undoped_band's": 1.01, "with_only_the_seven_nearest_put_down_to_the_array": 1.01, "with_the_array's_own_slowing": 1.0, "weight_kept_percent": 97, "on_the_dopant_percent": 1.4, "mostly_in_its_shell": "d", "on_the_replaced_atom_when_undoped_percent": 1.0}, "scattering_potential_for_electrons_eV_ang3": 27.0, "dopant's_own_levels": [{"shell": "d", "lies": "in the conduction band", "mean_eV": 5.53, "filled_percent": 0, "on_the_dopant_percent": 51}], "energies_looked_at_eV": [-1.2, 6.6]}, "r²SCAN, a meta-GGA": {"k_mesh": "4×4×4, shifted off Γ", "spin": "It was run without spin.", "outcome": "Each dopant gives 1 free electron to the host's conduction band, or 1.2×10²¹ cm⁻³.", "undoped_gap_eV": 2.327, "gap_change_eV": 0.053, "conduction_edge": {"shift_eV": -0.019, "weight_kept_percent": 99, "on_the_dopant_percent": 0.7}, "valence_edge": {"shift_eV": -0.073, "weight_kept_percent": 92, "on_the_dopant_percent": 0.4}, "free_electrons": {"with_the_dopant": {"fermi_level_above_the_conduction_edge_eV": 1.308, "fermi_level_above_the_valence_edge_eV": 3.688, "absorption_edge's_rise_eV": 1.547, "optical_mass_in_electron_masses": 0.469, "unscreened_plasma_energy_eV": 1.9}, "undoped_in_a_uniform_background": {"gap_change_eV": -0.023, "fermi_level_above_the_conduction_edge_eV": 1.343, "absorption_edge's_rise_eV": 1.506, "optical_mass_in_electron_masses": 0.462, "unscreened_plasma_energy_eV": 1.91}, "undoped_with_rigid_bands": {"fermi_level_above_the_conduction_edge_eV": 1.338, "absorption_edge's_rise_eV": 1.524, "optical_mass_in_electron_masses": 0.462, "optical_mass_by_axis": {"across c": 0.482, "along c": 0.428}, "unscreened_plasma_energy_eV": 1.91, "states_at_the_fermi_level_per_eV_cm3": 2e+21}, "rigid_bands'_change_with_spin_orbit_coupling": {"fermi_level's_depth_eV": 0.0, "optical_mass_percent": 0}}, "band_at_the_fermi_surface": {"slope_over_the_undoped_band's": 0.99, "with_only_the_seven_nearest_put_down_to_the_array": 0.99, "with_the_array's_own_slowing": 0.98, "weight_kept_percent": 97, "on_the_dopant_percent": 1.5, "mostly_in_its_shell": "d", "on_the_replaced_atom_when_undoped_percent": 1.0}, "scattering_potential_for_electrons_eV_ang3": 15.0, "dopant's_own_levels": [{"shell": "d", "lies": "in the conduction band", "mean_eV": 4.61, "range_eV": [4.37, 5.04], "filled_percent": 0, "on_the_dopant_percent": 46}], "energies_looked_at_eV": [-1.2, 5.9]}, "TASK, a meta-GGA made for band gaps": {"k_mesh": "4×4×4, shifted off Γ", "spin": "It was run without spin.", "outcome": "Each dopant gives 1 free electron to the host's conduction band, or 1.2×10²¹ cm⁻³.", "undoped_gap_eV": 2.987, "gap_change_eV": 0.036, "conduction_edge": {"shift_eV": -0.042, "weight_kept_percent": 99, "on_the_dopant_percent": 0.6}, "valence_edge": {"shift_eV": -0.077, "weight_kept_percent": 92, "on_the_dopant_percent": 0.4}, "free_electrons": {"with_the_dopant": {"fermi_level_above_the_conduction_edge_eV": 1.301, "fermi_level_above_the_valence_edge_eV": 4.323, "absorption_edge's_rise_eV": 1.525, "optical_mass_in_electron_masses": 0.45, "unscreened_plasma_energy_eV": 1.93}, "undoped_in_a_uniform_background": {"gap_change_eV": -0.045, "fermi_level_above_the_conduction_edge_eV": 1.334, "absorption_edge's_rise_eV": 1.478, "optical_mass_in_electron_masses": 0.443, "unscreened_plasma_energy_eV": 1.95}, "undoped_with_rigid_bands": {"fermi_level_above_the_conduction_edge_eV": 1.325, "absorption_edge's_rise_eV": 1.514, "optical_mass_in_electron_masses": 0.444, "optical_mass_by_axis": {"across c": 0.465, "along c": 0.409}, "unscreened_plasma_energy_eV": 1.95, "states_at_the_fermi_level_per_eV_cm3": 2e+21}}, "band_at_the_fermi_surface": {"slope_over_the_undoped_band's": 0.99, "with_only_the_seven_nearest_put_down_to_the_array": 0.99, "with_the_array's_own_slowing": 0.98, "weight_kept_percent": 97, "on_the_dopant_percent": 1.3, "mostly_in_its_shell": "d", "on_the_replaced_atom_when_undoped_percent": 1.0}, "scattering_potential_for_electrons_eV_ang3": 17.0, "dopant's_own_levels": [{"shell": "d", "lies": "in the conduction band", "mean_eV": 5.28, "range_eV": [5.04, 5.77], "filled_percent": 0, "on_the_dopant_percent": 49}], "energies_looked_at_eV": [-1.2, 6.5]}, "LAK, a meta-GGA made for gaps and bonding": {"k_mesh": "4×4×4, shifted off Γ", "spin": "It was run without spin.", "outcome": "Each dopant gives 1 free electron to the host's conduction band, or 1.2×10²¹ cm⁻³.", "undoped_gap_eV": 2.704, "gap_change_eV": 0.05, "conduction_edge": {"shift_eV": -0.022, "weight_kept_percent": 99, "on_the_dopant_percent": 0.7}, "valence_edge": {"shift_eV": -0.072, "weight_kept_percent": 92, "on_the_dopant_percent": 0.4}, "free_electrons": {"with_the_dopant": {"fermi_level_above_the_conduction_edge_eV": 1.271, "fermi_level_above_the_valence_edge_eV": 4.026, "absorption_edge's_rise_eV": 1.506, "optical_mass_in_electron_masses": 0.466, "unscreened_plasma_energy_eV": 1.9}, "undoped_in_a_uniform_background": {"gap_change_eV": -0.022, "fermi_level_above_the_conduction_edge_eV": 1.304, "absorption_edge's_rise_eV": 1.466, "optical_mass_in_electron_masses": 0.459, "unscreened_plasma_energy_eV": 1.91}, "undoped_with_rigid_bands": {"fermi_level_above_the_conduction_edge_eV": 1.299, "absorption_edge's_rise_eV": 1.483, "optical_mass_in_electron_masses": 0.46, "optical_mass_by_axis": {"across c": 0.478, "along c": 0.427}, "unscreened_plasma_energy_eV": 1.91, "states_at_the_fermi_level_per_eV_cm3": 2e+21}}, "band_at_the_fermi_surface": {"slope_over_the_undoped_band's": 0.99, "with_only_the_seven_nearest_put_down_to_the_array": 0.98, "with_the_array's_own_slowing": 0.98, "weight_kept_percent": 97, "on_the_dopant_percent": 1.5, "mostly_in_its_shell": "d", "on_the_replaced_atom_when_undoped_percent": 1.0}, "scattering_potential_for_electrons_eV_ang3": 18.0, "dopant's_own_levels": [{"shell": "d", "lies": "in the conduction band", "mean_eV": 4.93, "range_eV": [4.71, 5.39], "filled_percent": 0, "on_the_dopant_percent": 49}], "energies_looked_at_eV": [-1.2, 6.3]}}, "repeat_in_a_second_code": {"method": "This case was drawn to be run in PBEsol in both VASP and Quantum ESPRESSO 7.5 (PseudoDojo's norm-conserving potentials, at 90 Ry), on the same structure and k-points. That tests the programs and potentials, and not the functional or our unfolding, since both take VASP's weights. Nor are these strains predictions, as the atoms aren't at rest in PBEsol.", "gap_change_eV": {"VASP": 0.053, "Quantum ESPRESSO": 0.055, "difference_percent": 4}, "conduction_band's_slope_over_the_undoped_one's": {"VASP": 0.988, "Quantum ESPRESSO": 0.988, "difference_percent": 0}, "scattering_potential_for_electrons_eV_ang3": {"VASP": 15, "Quantum ESPRESSO": 14, "difference_percent": -7}, "linear_strain_over_the_dopants'_density_ang3": {"VASP": 3.68, "Quantum ESPRESSO": 3.67, "difference_percent": 0}}, "run_times": ["PBEsol bands of the doped cell in Quantum ESPRESSO (72 atoms): 1,279 s on 32 vCPUs (AMD EPYC).", "PBEsol bands of the undoped cell in Quantum ESPRESSO (72 atoms): 1,140 s on 32 vCPUs (AMD EPYC)."]}